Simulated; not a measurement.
{"material": "amorphous Ge₂₅Se₄₅Te₃₀", "family": "selector and phase-change alloys", "design": {"base": "Se", "second": "Ge", "second_percent": 25, "third": "Te", "third_percent": 30, "fourth": null, "fourth_percent": 0}, "nominal_atomic_percent": {"Ge": 25.0, "Se": 45.0, "Te": 30.0}, "method": "One cell of this glass, which learned potentials quenched from the melt and DFT then relaxed. One cell's values scatter about the glass's. The melts were cooled under a load, which was chosen to bring six trial glasses near their measured densities. So fast a quench leaves more disorder than a real glass has, and the composition may really crystallise or unmix. VASP then calculated the cells in r²SCAN+rVV10 at one k-point, without spin. A cell counts as relaxed if no force is over 0.15 eV/Å. A learned potential proposes how the ions follow a strain or a field, and directions in which it slides are pinned. That can leave one cell's modulus a fifth too high. The moduli are Voigt's averages, an upper bound. Neighbours are counted within 0.4 Å of the sum of their covalent radii but not across four-membered rings, and their means are over the atoms. The mean bond length averages each kind of bond's median. The formation energy is from the elements' crystals and molecules, whose runs had their own cutoff and k-meshes, with no correction. The electrons' responses are plain r²SCAN's. The spectrum is of independent electrons on a finer mesh, with the empty bands raised by HSE06's shift. Tauc's line is fitted where α is 100,000 to 400,000 per cm. The index is at 1550 nm, from that spectrum alone. The index leaves out the defects' absorption, below the Tauc gap or under 0.25 eV in r²SCAN. A nearly gapless cell's index can be a fifth from the others'.", "check_against_measurements": {"summary": "Against measurements on chalcogenide films and glasses, this method's mean error, and its root-mean-square error in a change, were: density 3% low and 4% (32 cases, and 1 with no value); Young's modulus 14% low and 20% (32 cases); index 7% high and 11% (18 cases); dielectric constant κ 4% high and 24% (8 cases, and 2 with no value); Tauc gap 22% low and 29% (27 cases). Over amorphous materials of all sorts, they were 1% high and 2% for 50 bond lengths, and 1% high and 13% for 53 coordination numbers. Between like materials the Tauc gap did no better than predicting no change. There were too few cases to judge dielectric constant κ. No formation energy or thermal conductivity was compared.", "properties": {"density": {"bar": "met", "least_change_taken_as_resolved": "10%"}, "Young's modulus": {"bar": "missed, with an error in a change of 20%, against a bar of 13% and 44% for predicting no change", "least_change_taken_as_resolved": "22%"}, "refractive index": {"bar": "missed, with an error in a change of 11%, against a bar of 3.5% and 22% for predicting no change", "least_change_taken_as_resolved": "13%"}, "mean bond length": {"bar": "missed, with an error in a change of 2.7% among films, against a bar of 2% and 22% for predicting no change", "least_change_taken_as_resolved": "4%"}, "mean coordination number": {"bar": "missed, with an error in a change of 13% (15% among films), against a bar of 10% and 69% for predicting no change", "least_change_taken_as_resolved": "17%"}}, "failed": {"Tauc gap, between like materials": "an error in a change of 29%, against a bar of 9% and 24% for predicting no change"}}, "atoms_in_the_cell": {"Ge": 25, "Se": 45, "Te": 30}, "density_g_per_cm3": 4.773, "youngs_modulus_gpa": 19.612, "mean_coordination": 2.54, "mean_bond_length_angstrom": 2.497, "formation_energy_ev_per_atom": -0.1, "static_dielectric_constant": 12.795, "refractive_index": 3.027, "tauc_gap_ev": 1.214, "bulk_modulus_gpa": 15.157, "shear_modulus_gpa": 7.635, "electronic_dielectric_constant": 8.705, "hse06_gap_between_levels_at_gamma_ev": 1.145, "failures": [], "structure_from_the_learned_potential": {"cubic_cell_side_angstrom": 14.703, "positions_angstrom": {"Ge": [[4.208, 8.177, 10.338], [5.075, 6.636, 4.065], [13.129, 9.648, 0.309], [5.352, 3.962, 2.751], [7.174, 2.651, 5.367], [11.103, 11.939, 4.397], [8.716, 0.064, 3.803], [6.964, 5.087, 14.498], [4.36, 5.028, 12.019], [9.842, 0.01, 12.881], [5.972, 7.659, 7.238], [4.908, 8.005, 13.949], [10.818, 3.186, 3.259], [11.155, 12.797, 8.537], [0.096, 1.857, 8.541], [14.612, 7.368, 1.576], [5.481, 11.543, 13.936], [10.437, 3.296, 14.38], [1.65, 11.101, 10.304], [1.436, 2.626, 11.938], [14.096, 4.095, 13.756], [12.31, 4.996, 5.288], [11.111, 1.585, 9.741], [8.776, 12.33, 1.112], [0.074, 7.777, 5.312]], "Se": [[5.131, 2.066, 4.078], [13.457, 13.072, 9.072], [11.55, 10.126, 13.326], [4.32, 6.267, 6.274], [3.508, 5.501, 2.755], [5.114, 11.382, 11.582], [8.678, 1.944, 13.568], [0.743, 0.814, 10.56], [0.372, 1.906, 13.945], [13.746, 11.777, 1.169], [2.09, 8.876, 11.091], [14.601, 5.43, 4.831], [5.566, 8.94, 3.717], [7.729, 10.81, 14.32], [11.898, 2.349, 1.296], [10.793, 5.552, 3.538], [6.003, 8.563, 11.894], [9.24, 5.164, 0.527], [1.737, 3.489, 7.973], [7.407, 6.466, 8.654], [12.781, 3.098, 8.895], [11.926, 4.187, 12.75], [4.788, 9.391, 8.392], [10.327, 0.209, 7.989], [12.392, 8.14, 1.953], [5.716, 3.236, 0.539], [12.792, 9.105, 5.6], [11.041, 14.229, 3.784], [0.606, 4.843, 11.817], [7.735, 0.244, 5.902], [3.811, 5.875, 9.873], [3.477, 1.793, 7.746], [0.323, 8.434, 14.205], [6.742, 5.003, 12.143], [5.051, 13.792, 14.34], [6.576, 7.241, 0.724], [3.982, 9.947, 0.26], [8.631, 2.307, 2.897], [10.606, 13.557, 0.122], [7.231, 13.676, 2.281], [11.886, 0.505, 11.738], [7.048, 5.391, 3.67], [3.249, 6.328, 13.678], [11.986, 2.627, 5.247], [3.814, 2.707, 11.974]], "Te": [[13.527, 12.73, 13.437], [1.531, 8.545, 3.322], [1.318, 1.482, 4.772], [2.728, 12.35, 2.898], [0.036, 4.8, 1.479], [14.481, 10.648, 8.486], [5.796, 13.124, 8.069], [7.483, 8.728, 5.391], [2.204, 14.465, 1.239], [4.31, 13.882, 11.584], [3.508, 13.712, 5.157], [8.707, 8.668, 9.326], [1.406, 12.414, 12.614], [14.628, 14.671, 6.747], [10.089, 11.628, 10.651], [8.169, 13.448, 11.346], [7.065, 1.601, 9.738], [14.056, 6.122, 8.763], [13.631, 11.287, 4.358], [14.601, 0.404, 2.704], [5.471, 11.769, 5.747], [5.627, 3.16, 7.863], [1.191, 7.958, 7.71], [9.769, 10.491, 2.676], [3.135, 13.001, 9.004], [9.2, 3.363, 9.877], [11.725, 6.504, 7.355], [10.082, 11.278, 6.706], [10.586, 7.262, 10.771], [10.197, 7.927, 13.375]]}}, "structure_relaxed_by_dft": {"cubic_cell_side_angstrom": 14.736, "positions_angstrom": {"Ge": [[4.279, 8.211, 10.334], [5.156, 6.838, 4.101], [12.761, 8.898, 0.04], [5.368, 4.142, 2.748], [7.08, 2.857, 5.455], [11.203, 12.18, 4.453], [8.652, 0.216, 3.92], [7.091, 5.226, 14.539], [4.457, 5.02, 12.009], [9.952, 0.148, 13.098], [6.177, 7.829, 7.271], [4.897, 8.005, 13.965], [10.706, 3.308, 3.503], [11.106, 12.861, 8.738], [0.05, 1.884, 8.537], [14.709, 7.065, 1.404], [5.385, 11.499, 14.128], [10.571, 3.488, 14.658], [1.724, 11.075, 10.303], [1.573, 2.529, 11.911], [14.323, 3.947, 13.798], [12.229, 5.053, 5.504], [11.163, 1.65, 9.889], [8.767, 12.46, 1.22], [14.661, 7.913, 5.094]], "Se": [[5.045, 2.272, 4.097], [13.401, 13.0, 9.396], [10.743, 8.779, 13.489], [4.544, 6.384, 6.348], [3.562, 5.743, 2.755], [5.138, 11.45, 11.753], [8.845, 2.049, 13.942], [0.81, 0.781, 10.491], [0.567, 1.749, 13.941], [13.394, 11.115, 0.521], [2.128, 8.835, 11.064], [14.433, 5.561, 4.737], [5.628, 9.146, 3.757], [7.642, 10.844, 14.592], [12.009, 2.677, 1.613], [10.504, 5.622, 3.964], [6.019, 8.658, 11.95], [9.37, 5.449, 0.49], [1.697, 3.436, 7.779], [7.799, 6.847, 8.67], [12.823, 3.166, 9.033], [12.103, 4.193, 12.966], [4.904, 9.509, 8.448], [10.397, 0.267, 8.124], [12.442, 7.502, 1.937], [5.826, 3.383, 0.55], [12.766, 9.29, 5.458], [10.998, 14.46, 3.829], [0.659, 4.705, 11.785], [7.673, 0.474, 6.01], [4.008, 5.891, 9.842], [3.429, 1.722, 7.676], [14.703, 7.839, 13.871], [6.827, 5.156, 12.174], [4.818, 13.686, 14.685], [6.601, 7.363, 0.714], [3.842, 9.852, 0.269], [8.573, 2.436, 2.966], [10.672, 13.34, 0.036], [7.216, 13.833, 2.362], [11.956, 0.478, 11.843], [7.096, 5.563, 3.636], [3.284, 6.295, 13.642], [11.917, 2.675, 5.442], [3.955, 2.672, 11.876]], "Te": [[13.203, 11.68, 12.759], [1.443, 8.545, 3.053], [1.004, 1.121, 4.674], [2.74, 12.003, 3.357], [0.654, 4.586, 1.31], [14.551, 10.708, 8.472], [5.898, 13.131, 8.379], [7.59, 8.902, 5.362], [1.921, 13.712, 1.42], [4.123, 13.891, 11.904], [3.684, 13.84, 5.211], [8.48, 9.3, 9.486], [1.08, 12.476, 12.425], [14.554, 14.583, 6.904], [9.8, 11.85, 10.848], [8.031, 13.869, 11.703], [7.146, 1.553, 9.807], [14.225, 6.25, 8.68], [13.738, 11.597, 4.3], [14.265, 14.43, 2.8], [5.704, 11.982, 5.924], [5.552, 3.107, 7.89], [1.194, 8.086, 7.454], [9.873, 10.664, 2.772], [3.212, 13.112, 9.184], [9.22, 3.355, 10.219], [11.732, 6.529, 7.565], [10.09, 11.475, 6.739], [11.282, 9.271, 9.51], [11.605, 7.416, 11.55]]}}, "run_times": ["melt and quench on a learned NEP in LAMMPS, and an anneal on PET-MAD-S 1.6, 6 runs (100 atoms): 862 to 951 s each on 4 vCPUs (AMD EPYC).", "r²SCAN+rVV10 relaxation in VASP, 6 runs (100 atoms): 604 to 1,672 s each on 16 vCPUs (AMD EPYC, Intel Xeon).", "r²SCAN response to a field in VASP, 4 runs (100 atoms): 1,561 to 3,651 s each on 16 vCPUs (AMD EPYC, Intel Xeon).", "r²SCAN+rVV10 force constants in VASP, 4 runs (100 atoms): 445 to 1,096 s each on 16 vCPUs (AMD EPYC, Intel Xeon).", "r²SCAN+rVV10 elastic constants in VASP, 6 runs (100 atoms): 1,148 to 2,560 s each on 16 vCPUs (AMD EPYC, Intel Xeon).", "HSE06 levels in VASP, 4 runs (100 atoms): 242 to 633 s each on 16 vCPUs (AMD EPYC, Intel Xeon).", "r²SCAN optical spectrum in VASP, 4 runs (100 atoms): 549 to 711 s each on 16 vCPUs (AMD EPYC, Intel Xeon)."]}